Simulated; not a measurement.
{"formula": "ZnPd3O6", "space_group": "Cmmm", "property": "refractive index and optical absorption", "method": {"name": "r²SCAN by independent particles, moved to HSE06's gap, without excitons, local fields, phonons or spin–orbit coupling", "program": "dft", "known_error": "In our tests on 54 crystals with direct gaps over 1.2 eV, it missed the refractive index measured below the gap by 3% on average, while Abbe numbers were about a quarter too high, and absorption near the edge was often only half the measured."}, "notes": ["The onsets share the error of HSE06's gap. We have no test on such crystals, and in our tests on nine compounds of Pd, Pt or Ir without moments, none an oxide, fluoride or chloride, HSE06 missed the measured gap by 0.3 eV on average, either way.", "Coordinates of k are in the reciprocal axes of the conventional cell.", "The remaining notes are on the crystal's structure and ground state.", "The gap of an oxide of Zn, Cd, In or tetravalent Sn in r²SCAN is often half the real one."], "caution": "Some of these results are doubtful; see the notes after them.", "structure": {"cell": {"a": 7.117, "b": 9.905, "c": 3.112}, "sites": [["Zn", "2a", 0, 0, 0], ["Pd", "2b", 0.5, 0, 0], ["Pd", "4f", 0.25, 0.25, 0.5], ["O", "4j", 0, 0.15, 0.5], ["O", "8p", 0.2085, 0.3731, 0]], "relaxed_in": "r²SCAN", "starting_structure": "a calculated one from the Open Quantum Materials Database"}, "values": {"refractive_index_at_long_wavelengths": 3.33, "electronic_permittivity": 11.1, "refractive_index_at_589_nm": 3.83, "refractive_index_at_589_nm_by_polarisation": {"along a": 3.92, "along b": 3.96, "along c": 3.7}, "birefringence_at_long_wavelengths": 0.255, "birefringence_at_589_nm": 0.262, "abbe_number": null, "onset_of_direct_absorption_at_1_per_μm_eV": 1.31, "onset_above_band_gap_eV": 0.22, "onset_of_direct_absorption_at_10_per_μm_eV": 1.9, "direct_absorption_at_589_nm_per_μm": 8.6, "efficiency_of_an_ideal_solar_cell_0.5_μm_thick_by_direct_absorption_percent": 27.8}, "ground_state": {"method": "r²SCAN", "program": "dft", "energy_above_hull_meV_per_atom": 0, "magnetic_order": "none"}, "notes_on_the_results": {"notes": ["Every transition is moved up by 0.76 eV, which makes the least direct gap 1.12 eV, as in HSE06. The band gap in HSE06 is 1.09 eV, and without phonons nothing is absorbed between the two.", "The transition across r²SCAN's least direct gap, at the zone-boundary point k = (0, 0, 0.5), is weak: its Kane energy 2|p|²/m is 0.12 eV, as a mean over polarisations (0.00 along a, 0.00 along b and 0.35 along c). The first transition at that point whose mean Kane energy is 1 eV or more lies 1.56 eV higher.", "Some polarisation reaches 1 per μm at 1.13 eV, and at 1.57 eV all of them do, a spread of 0.45 eV. By axis, it is first reached at 1.40 eV along a, 1.57 eV along b and 1.13 eV along c.", "Up to 8 eV, the mean ε₂, smoothed, has peaks of 4.6 at 2.0 eV, 16 at 2.9 eV and 5.9 at 6.7 eV.", "Light of 589 nm lies above the direct gap, so the index there is the real part of a complex one, which we haven't tested and which can change fast with the wavelength. The mean index doesn't rise from 656 nm to 486, where it is 4.34 and 4.30, so it has no Abbe number.", "Sunlight (AM1.5G) offers 44.4 mA/cm² above the band gap of 1.09 eV, of which a film 500 nm thick on a mirror, with no reflection at its front, absorbs 37.9. With only the radiative loss of a perfect absorber with that gap, a film's efficiency would be 27.8%. That is as uncertain as the absorption near the edge.", "The shift exceeds the gap that it corrects, so the strength of the absorption near the edge is uncertain."]}, "run_times": {"this_property": ["HSE06 single point with band energies (10 atoms, 150 k-points, bands at 7 k-points): 29 s on 16 vCPUs (AMD EPYC).", "r²SCAN single point with independent-particle optics, 2 runs (10 atoms, 288 k-points): 21 s (1 k-point for the optics, 27 empty bands) and 8.0 min (42 empty bands) on 4 vCPUs (AMD EPYC).", "Together these used 41 vCPU-minutes."]}}